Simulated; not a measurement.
{"formula": "SrNiP", "space_group": "P2_13", "property": "electric field gradients and quadrupole couplings", "method": {"name": "r²SCAN", "program": "our DFT code", "known_error": "In our tests on 74 crystals, 83 quadrupole couplings of various elements lay typically 10% from the measured ones, and within 25% four times in five, though small ones can be far off."}, "notes": ["The gradients are for atoms at rest. Vzz is the tensor's principal value of largest size. A coupling is the size of eQVzz/h, for the isotope's tabulated quadrupole moment Q (Stone, IAEA, INDC(NDS)-0833, 2021).", "The gradient at Ni is less sure than the known error says. In our repeats of gradients over 0.3 × 10²¹ V/m² that passed our other checks, our DFT code's and VASP's sizes differed by over a quarter at 17 of 48 sites of Ni and 12 of 44 of Ir, against 4% of all others."], "caution": "Some of these results are doubtful; see the notes after them.", "values": {"sites": {"Sr": {"Vzz_1e21_V_per_m2": -1.54, "asymmetry": 0.0, "isotope": "87Sr", "quadrupole_coupling_size_MHz": 11.4, "highest_NQR_line_MHz": 1.9}, "Ni": {"Vzz_1e21_V_per_m2": 1.83, "asymmetry": 0.0, "Vzz_axis": "along ⟨111⟩", "isotope": "61Ni", "quadrupole_coupling_size_MHz": 7.16, "highest_NQR_line_MHz": 3.58}, "P": {"Vzz_1e21_V_per_m2": -0.39, "asymmetry": 0.0}}}, "structure": {"cell": {"a": 6.161}, "sites": [["Sr", "4a", 0.1167, 0.1167, 0.1167], ["Ni", "4a", 0.4021, 0.4021, 0.4021], ["P", "4a", 0.8347, 0.8347, 0.8347]], "relaxed_in": "r²SCAN", "starting_structure": "a calculated one from the Alexandria database"}, "ground_state": {"method": "r²SCAN", "program": "our DFT code", "energy_above_hull_meV_per_atom": 53, "magnetic_order": "none"}, "notes_on_the_results": {"notes": ["Among the atoms of Ni, Vzz lies along 4 different directions.", "By Löwdin's projections, Ni's d orbitals hold 8.91 electrons, and dxy + dx²−y² − (dxz + dyz)/2 − dz² is −0.28, with z along the axis of Vzz. These counts move charge from anions to cations, so they compare only between sites with like neighbours, and to about 0.03 electron. A positive imbalance makes Vzz more positive, but uneven p orbitals, which aren't counted, often outweigh it.", "At Sr and P, a coarser mesh of k-points may change the gradient by up to a quarter, or by 0.04 × 10²¹ V/m² where it is small.", "The remaining notes are on the crystal's structure and ground state.", "The crystal lies 53 meV per atom above another structure of this formula, one built by analogy with a form of BaPdP, in space group Cmce."]}, "run_times": {"this_property": ["Our DFT code, r²SCAN single point with electric field gradients (12 atoms, 864 k-points): 11 s on 16 vCPUs (AMD EPYC).", "Our DFT code, r²SCAN single point with electric field gradients (12 atoms, 432 k-points): 19 s on 4 vCPUs (AMD EPYC).", "Our DFT code, r²SCAN single point (12 atoms, 432 k-points): 31 s on 4 vCPUs (AMD EPYC).", "Together these used 6.3 vCPU-minutes."]}}